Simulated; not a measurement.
{"reaction": "Si(NMe2)3(Me-amd) → Si(NMe2)2(Me-amd) + NMe2", "what": "Loss of NMe2 from (N,N'-dimethylacetamidinato)tris(dimethylamino)silane as a radical, in the gas", "ligands": {"NMe2": "dimethylamido", "Me-amd": "N,N'-dimethylacetamidinato"}, "about": "Each species is calculated as one uncharged molecule in vacuum, in its lowest form found, whatever its form in a real solid, liquid or vapour. Molecules are chosen to fill series, and some have never been made.", "series": ["Loss of NMe2 from M(NMe2)3(Me-amd) as a radical, in the gas", "Loss of X from Si(Me-amd)X3 as a radical, in the gas", "Loss of NMe2 from Si(NMe2)3Z as a radical, in the gas"], "method": {"program": "The DFT code, in Gaussian basis sets, with all electrons and scalar relativity (X2C).", "structures": "Shapes, conformers and spins were searched with the learned potential OrbMol-v2. The lowest few of each spin were then relaxed in PBE0-D3(BJ), which also gave the harmonic vibrations. That used x2c-TZVPPall on C and H, and the energies' basis on other atoms.", "energies": "Single points on those structures, each with a search for lower electronic states, in x2c-TZVPPall (quadruple zeta from K on) with added diffuse functions, and with no counterpoise correction. Open shells are unrestricted, and so is a singlet where that lowers it. Each species has the spin that is lowest in ωB97M-V, which is the main method. ωB97M(2) is a double hybrid.", "CCSD(T)": "On restricted Hartree–Fock orbitals, in x2c-TZVPPall, plus MP2's change on going to x2c-QZVPPall with added diffuse functions. Hf to Hg instead have cc-pwCVTZ-PP and cc-pwCVQZ-PP, with core potentials. The valence is correlated, with any shells just under it, and the rest is frozen. It isn't extrapolated to a complete basis.", "thermal_terms": "An ideal gas at 1 bar, of rigid rotors with PBE0-D3(BJ)'s unscaled harmonic vibrations. The entropy of modes under about 100 cm⁻¹ is damped by Grimme's formula. Only one conformer counts, so entropies and free energies of floppy molecules are rough. All the methods share these terms, and the spin–orbit shift.", "charges_and_bond_orders": "Intrinsic charges and spin populations come from the DFT code's own form of intrinsic atomic orbitals, and bond orders are Wiberg–Mayer indices in similar orbitals.", "spin_orbit_coupling": "Only degenerate radicals' first-order lowering is counted, from their PBE0 orbitals, or for a free atom from the DFT code's built-in PBE atom."}, "check_against_measurements": "This reaction counts as unchecked, as the check had too few cases like it. On 36 measured main-group bond enthalpies (nearly all to H, halogens or alkyls, and none of them to Ga or In), ωB97M-V is off by a mean of 10 kJ/mol (3.1%), and passes the marks that were set beforehand.", "check_of_the_search": "Of 139 random reactions that were searched again, with 2.5 times the effort and other random starts, 0 of 263 species and 2 of 32 saddles came out over 4 kJ/mol lower. The largest fall in a barrier was 41 kJ/mol (13%). The reaction enthalpies moved by a mean of 0.1 kJ/mol (0.04%). That leaves out 1 whose repeat hadn't ended.", "products_less_reactants": {"enthalpy_at_298_K_kJ_per_mol": {"ωB97M-V": 362.4, "PBE0-D3(BJ)": 335.9, "r²SCAN-D4": 327.1, "ωB97M(2)": 366.6, "CCSD(T)": 364.3}, "agreement": "The 5 values agree on its sign. They span 39 kJ/mol, or 11% of ωB97M-V's.", "its_parts_kJ_per_mol": {"ωB97M-V electronic energy": 378.7, "spin–orbit shift": 0.0, "PBE0-D3(BJ) zero-point energy": -19.9, "heating to 298 K": 3.6}, "PBE0-D3(BJ)_entropy_at_298_K_J_per_mol_K": 210, "ωB97M-V_Gibbs_energy_at_1_bar_kJ_per_mol": {"298 K": 300, "500 K": 257, "700 K": 216}, "D3(BJ)_dispersion's_part_of_PBE0's_value_kJ_per_mol": 30.0}, "the_broken_bond_in_PBE0-D3(BJ)": {"ligand": "NMe2", "distances_Å": {"Si–N": 1.717}, "bond_order": 0.8, "relaxed_force_constant_N_per_m": 418, "ligand's_intrinsic_charge_e": -0.37, "ligand's_Bader_charge_e": -0.79, "electronic_energy_to_part_the_unrelaxed_fragments_kJ_per_mol": 409, "their_relaxation_afterwards_kJ_per_mol": {"the rest": -56, "the ligand": -1}}, "ceilings_on_the_rate": {"method": "A rough ceiling, as no path was searched: the equilibrium constant, times the rate at which the two products would rejoin if every collision of hard spheres 5 Å across did so, and at most kT/h. A barrier to rejoining, a change of spin or the need to line up makes the real rate lower, perhaps by powers of ten. It's the forward rate alone, in the high-pressure limit, so a small molecule at a reactor's pressure can be far slower, and a surface far faster. The rates aren't checked against measurements, and an error of 10 kJ/mol changes one 8-fold at 300 °C. The methods share their entropies, whose error can be tenfold too, and isn't in the spread.", "200 °C": {"log10_of_the_rate_per_s": {"ωB97M-V": -19.2, "PBE0-D3(BJ)": -16.3, "r²SCAN-D4": -15.3, "ωB97M(2)": -19.7, "CCSD(T)": -19.4}, "spread_across_methods_in_powers_of_ten": 4.4, "in_ωB97M-V": {"set_by": "the products' parting", "ΔH_kJ_per_mol": 361, "log10_of_the_prefactor_of_exp(−ΔH/RT)_per_s": 20.7}}, "300 °C": {"log10_of_the_rate_per_s": {"ωB97M-V": -12.3, "PBE0-D3(BJ)": -9.9, "r²SCAN-D4": -9.1, "ωB97M(2)": -12.7, "CCSD(T)": -12.5}, "spread_across_methods_in_powers_of_ten": 3.6, "in_ωB97M-V": {"set_by": "the products' parting", "ΔH_kJ_per_mol": 361, "log10_of_the_prefactor_of_exp(−ΔH/RT)_per_s": 20.6}}, "400 °C": {"log10_of_the_rate_per_s": {"ωB97M-V": -7.4, "PBE0-D3(BJ)": -5.4, "r²SCAN-D4": -4.7, "ωB97M(2)": -7.8, "CCSD(T)": -7.6}, "spread_across_methods_in_powers_of_ten": 3.1, "in_ωB97M-V": {"set_by": "the products' parting", "ΔH_kJ_per_mol": 360, "log10_of_the_prefactor_of_exp(−ΔH/RT)_per_s": 20.5}}}, "species": [{"species": "Si(NMe2)3(Me-amd)", "name": "(N,N'-dimethylacetamidinato)tris(dimethylamino)silane", "formula": "C10H27N5Si", "spin": "singlet", "starts_relaxed": {"by the learned potential": 44, "by DFT, until clearly higher": 2}, "in_PBE0-D3(BJ)": {"bonds_to_the_centre": [{"ligand": "NMe2", "count": 3, "distances_Å": {"Si–N": 1.717}, "bond_order": 0.8, "relaxed_force_constant_N_per_m": 418, "ligand's_intrinsic_charge_e": -0.37}, {"ligand": "Me-amd", "count": 1, "binds": "by 1 of its 2 possible donor atoms", "distances_Å": {"Si–N": [1.751, 3.955]}, "sum_of_those_bonds'_orders": 0.79, "relaxed_force_constant_N_per_m": 362, "ligand's_intrinsic_charge_e": -0.41}], "angles_degrees": {"N–Si–N": [105, 106, 109, 112, 115]}, "centre's_charge_e": {"intrinsic": 1.48, "Bader": 3.15}, "dipole_moment_D": 2.5, "highest_filled_level_eV": -6.08, "orbital_gap_eV": 5.76, "zero_point_energy_kJ_per_mol": 1004.6, "entropy_at_298_K_J_per_mol_K": 637, "strongest_harmonic_infrared_bands_[cm⁻¹,km/mol]": [[1025, 376], [1332, 223], [1700, 386], [2977, 312], [2982, 361]], "atoms_Å": "Si 0.000 0.000 0.000; C -2.713 -0.471 -0.434; N -1.381 -0.341 -0.963; C -1.280 -0.731 -2.344; H -3.421 0.158 -0.991; H -3.082 -1.505 -0.497; H -2.744 -0.167 0.612; H -1.495 -1.799 -2.492; H -0.281 -0.535 -2.732; H -1.991 -0.167 -2.962; C -0.145 -2.651 0.803; N 0.656 -1.475 0.581; C 1.978 -1.578 1.143; H -0.335 -2.830 1.872; H -1.106 -2.559 0.299; H 0.358 -3.543 0.409; H 2.541 -0.663 0.960; H 2.530 -2.415 0.696; H 1.955 -1.750 2.229; C 1.656 2.148 -0.724; N 1.290 0.760 -0.839; C 2.109 0.043 -1.783; H 1.136 2.619 0.108; H 1.432 2.717 -1.637; H 2.733 2.243 -0.537; H 1.859 -1.019 -1.780; H 1.989 0.422 -2.807; H 3.174 0.134 -1.527; C -0.251 0.668 2.670; N -0.548 1.042 1.296; C -1.271 2.216 1.171; C -1.591 2.718 -0.209; N -1.627 2.830 2.233; C -2.379 4.050 2.105; H -1.172 0.572 3.249; H 0.283 -0.279 2.679; H 0.352 1.435 3.161; H -1.240 3.746 -0.314; H -1.162 2.113 -1.001; H -2.675 2.738 -0.348; H -3.328 3.915 1.569; H -2.616 4.428 3.100; H -1.824 4.839 1.579"}}, {"species": "Si(NMe2)2(Me-amd)", "name": "(N,N'-dimethylacetamidinato)bis(dimethylamido)silicon", "formula": "C8H21N4Si", "spin": "doublet", "⟨S²⟩_in_ωB97M-V": 0.753, "starts_relaxed": {"by the learned potential": 32, "by DFT, until clearly higher": 1}, "in_PBE0-D3(BJ)": {"bonds_to_the_centre": [{"ligand": "NMe2", "count": 2, "distances_Å": {"Si–N": 1.706}, "bond_order": 0.86, "relaxed_force_constant_N_per_m": 444, "ligand's_intrinsic_charge_e": -0.34}, {"ligand": "Me-amd", "count": 1, "binds": "by 2 of its 2 possible donor atoms", "distances_Å": {"Si–N": [1.733, 1.741]}, "sum_of_those_bonds'_orders": 1.47, "ligand's_intrinsic_charge_e": -0.81}], "angles_degrees": {"N–Si–N": [77, 106, 112, 113, 123, 124]}, "centre's_charge_e": {"intrinsic": 1.49, "Bader": 3.13}, "centre's_intrinsic_spin_population": 0.04, "dipole_moment_D": 1.26, "highest_filled_level_eV": -3.6, "orbital_gap_eV": 3.2, "zero_point_energy_kJ_per_mol": 781.9, "entropy_at_298_K_J_per_mol_K": 568, "strongest_harmonic_infrared_bands_[cm⁻¹,km/mol]": [[1028, 220], [1337, 253], [1346, 225], [2988, 572], [3025, 175]], "atoms_Å": "Si 0.000 0.000 0.000; C 2.046 -1.340 1.326; N 0.646 -1.224 0.997; C -0.199 -2.029 1.847; H 2.410 -2.363 1.163; H 2.642 -0.665 0.714; H 2.229 -1.092 2.380; H -1.247 -1.879 1.590; H -0.069 -1.771 2.906; H 0.036 -3.095 1.737; C 1.200 1.528 -1.952; N 1.148 0.278 -1.230; C 1.877 -0.780 -1.885; H 2.234 1.883 -2.038; H 0.616 2.285 -1.430; H 0.800 1.424 -2.970; H 1.758 -1.721 -1.348; H 2.949 -0.551 -1.938; H 1.523 -0.931 -2.914; C -0.400 2.345 1.728; N -0.686 1.471 0.629; C -2.002 0.992 0.369; C -3.064 1.907 -0.127; N -1.694 -0.215 -0.294; C -2.641 -1.054 -0.952; H -0.667 1.912 2.701; H 0.666 2.579 1.741; H -0.937 3.294 1.629; H -4.026 1.396 -0.196; H -3.187 2.754 0.549; H -2.817 2.307 -1.125; H -2.129 -1.914 -1.383; H -3.401 -1.434 -0.256; H -3.166 -0.541 -1.766"}}, {"species": "NMe2", "name": "dimethylaminyl radical", "formula": "C2H6N", "smiles": "C[N]C", "spin": "doublet", "⟨S²⟩_in_ωB97M-V": 0.754}], "run_times": ["search over shapes, conformers and spins, with the learned potential OrbMol-v2, 3 runs (9 to 43 atoms): 11 to 703 s each on 4 vCPUs (AMD EPYC).", "PBE0-D3(BJ) relaxations and vibrations, in the DFT code, 2 runs (34 to 43 atoms): 396 to 422 s each on 16 vCPUs (AMD EPYC).", "single points in four functionals, with PBE0's charges and bond orders, in the DFT code, 2 runs (34 to 43 atoms): 153 to 359 s each on 16 vCPUs (AMD EPYC).", "PBE0-D3(BJ) relaxations and vibrations, in the DFT code (9 atoms): 16 s on 4 vCPUs (AMD EPYC).", "single points in four functionals, with PBE0's charges and bond orders, in the DFT code (9 atoms): 31 s on 4 vCPUs (AMD EPYC).", "CCSD(T) in a triple-zeta basis, and MP2 in a quadruple-zeta one, in the DFT code (43 atoms): 176 s on one H100.", "CCSD(T) in a triple-zeta basis, and MP2 in a quadruple-zeta one, in the DFT code (34 atoms): 169 s on one H200.", "CCSD(T) in a triple-zeta basis, and MP2 in a quadruple-zeta one, in the DFT code (9 atoms): 28 s on 8 vCPUs (AMD EPYC).", "PBE0-D3(BJ) single points of the two unrelaxed fragments, in the DFT code (34 atoms): 17 s on 16 vCPUs (AMD EPYC)."]}